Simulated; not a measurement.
{"formula": "TlBiTeSe", "space_group": "R3m", "property": "spin–orbit splittings at the band edges", "method": {"name": "r²SCAN with spin–orbit coupling", "program": "dft", "known_error": "In our tests on 11 semiconductors with no atom heavier than tellurium, r²SCAN's split-off energies were typically 5% under the measured ones (in Carrier and Wei, arXiv:cond-mat/0403409), while its gaps are usually too narrow, and its spin splittings have had only one test against measurement (Sakano et al., arXiv:1205.3005)."}, "notes": ["The bands, and so the gap, were made self-consistent with spin–orbit coupling, with no atom moved.", "Coordinates of k are in the reciprocal axes of the conventional cell.", "The remaining notes are on the crystal's structure and ground state.", "The ground state's two gaps alone don't show whether spin–orbit coupling has inverted the bands.", "Without spin–orbit coupling, the gap in r²SCAN+rVV10 of a compound of Pb, Bi or Po can be far wider than the real one, as it is in PbTe and Bi₂Te₃.", "With spin–orbit coupling a gap in r²SCAN+rVV10 is usually too narrow, unless the bands are inverted, so it needn't be nearer the real one than the gap without."], "caution": "Some of these results are doubtful; see the notes after them.", "values": {"r²SCAN_gap_without_the_coupling_eV": 0.55, "r²SCAN_gap_with_the_coupling_eV": 0.14, "valence_top_at": "near k = (0.02, 0, 0)", "conduction_bottom_at": "near k = (0.02, 0, 0)", "valence_spin_splitting_meV": 80, "valence_spin_splitting_coefficient_α_eV_Å": 1.8, "conduction_spin_splitting_meV": 86, "conduction_spin_splitting_coefficient_α_eV_Å": 2.1}, "structure": {"cell": {"a": 4.384, "c": 23.126}, "sites": [["Tl", "3a", 0, 0, 0], ["Bi", "3a", 0, 0, 0.4865], ["Te", "3a", 0, 0, 0.231], ["Se", "3a", 0, 0, 0.7496]], "relaxed_in": "r²SCAN+rVV10", "starting_structure": "a calculated one from the Open Quantum Materials Database"}, "ground_state": {"method": "r²SCAN+rVV10", "program": "dft", "energy_above_hull_meV_per_atom": 4, "magnetic_order": "none"}, "notes_on_the_results": {"notes": ["In so narrow a gap the coupling may have inverted the bands, which this calculation doesn't check.", "Without the coupling, the conduction edge at Γ has three levels within 926 meV. With it, the second pair of levels there lies 1.31 eV higher than the first, and the third 1.96 eV higher. The closest fit to one threefold level has a split-off energy of 1.43 eV. That doesn't count as a value, since levels so far apart may be unrelated, and fit by chance.", "Without the coupling, the valence edge isn't a threefold level that lies clear of the other bands, so it gets no split-off energy.", "Spins at the valence edge: the band's two branches lie 80 meV apart. The edge lies 0.026 Å⁻¹ from Γ, where time reversal makes them meet, and 33 meV higher than the band there. Near Γ they part by 2αk, with a linear coefficient α of 1.81 eV Å across [0 0 1] and next to nothing along it. The spins circle round the point at right angles to k, in Rashba's pattern. Their component along any one axis makes up at most 50% of their squared length, with each direction of k weighted by its splitting squared. Rashba's pattern makes up 100% of the spins' squared length, with the same weights.", "Spins at the conduction edge: the band's two branches lie 86 meV apart. The edge lies 0.023 Å⁻¹ from Γ, where time reversal makes them meet, and 30 meV lower than the band there. Near Γ they part by 2αk, with a linear coefficient α of 2.09 eV Å across [0 0 1] and next to nothing along it. The spins circle round the point at right angles to k, in Rashba's pattern. Their component along any one axis makes up at most 50% of their squared length, with each direction of k weighted by its splitting squared. Rashba's pattern makes up 100% of the spins' squared length, with the same weights."]}, "run_times": {"this_property": ["r²SCAN single point, 2 runs (4 atoms): 8 s (81 k-points) and 17 s (338 k-points) on 4 vCPUs (Intel Xeon).", "r²SCAN single point with band energies, 2 runs (4 atoms, 196 k-points): 10 s (bands at 19 k-points) and 19 s (bands at 98 k-points) on 4 vCPUs (Intel Xeon).", "r²SCAN+SOC single point with band energies (4 atoms, 108 k-points, with a search for the band edges over many further k-points): 8 s on 16 vCPUs (AMD EPYC).", "Together these used 5.7 vCPU-minutes."]}}